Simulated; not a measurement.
{"formula": "V3RuIr2", "space_group": "P4/mmm", "property": "magnetic ground state among collinear orders", "method": {"name": "r²SCAN", "program": "dft", "known_error": "On metals of V to Ni other than oxides and halides in our tests, it told rightly whether a magnet has a net moment or is an antiferromagnet in 82 of 96, made strong magnets' net moments 14% too large on average, and gave moments to 13 of 22 that have no magnetic order. Its competing phases and elements may have used any of our builds. Put on one zero, their energies agreed within 0.13 meV per atom in nine of ten, but about one magnetic run in fifty ended in another state."}, "notes": ["The moments are spins alone, and a site's is that within a sphere whose radius is about 0.4 of its atom's shortest bond.", "A label such as V2 counts that element's sites, in the structure's order.", "The values with spin–orbit coupling rest on a further run, with no atom moved and the spins started along c. All the others leave it out.", "Plain r²SCAN's moments in the antiferromagnetic metals that we tested were about right where the measured ones are large, but 1 to 2 μB too high where those are about 2 μB or less. Plain r²SCAN also gives moments, small or large, to many metals that have no magnetic order."], "caution": "Some of these results are doubtful; see the notes after them.", "structure": {"cell": {"a": 2.789, "c": 10.53}, "sites": [["V", "1a", 0, 0, 0], ["V", "2g", 0, 0, 0.3393], ["Ru", "1d", 0.5, 0.5, 0.5], ["Ir", "2h", 0.5, 0.5, 0.1722]], "relaxed_in": "r²SCAN", "starting_structure": "a calculated one from the Alexandria database"}, "values": {"magnetic_order": "antiferromagnetic", "kind_of_order_is_decided_in_this_method": true, "net_moment_μB_per_formula_unit": 0.0, "site_moments_μB": {"V2": [0.7, -0.7]}, "with_spin_orbit": {"sizes_of_spin_moments_μB": {"V": {"from": 0.0, "to": 0.68}}}, "without_it_on_the_same_k_points": {"sizes_of_spin_moments_μB": {"V": {"from": 0.0, "to": 0.66}}}, "list_of_orders": [{"order": "spins opposed in all of the V2–V2 pairs at 3.41 Å and none at 7.17 Å", "energy_meV_per_magnetic_atom": -6.7}, {"order": "spins opposed in all of the V2–V2 pairs at 3.41 Å, half of the V1–V2 pairs at 3.58 Å and all of the V2–V2 pairs at 7.17 Å (0.7 μB on V)", "energy_meV_per_magnetic_atom": -0.2}, {"order": "parallel spins", "energy_meV_per_magnetic_atom": 0}]}, "ground_state": {"method": "r²SCAN", "program": "dft", "energy_above_hull_meV_per_atom": 86}, "notes_on_the_results": {"notes": ["By their coarse meshes of k-points, the list's energies can be several meV off.", "Spins are parallel out to 2.79 Å, and opposed in all of the V2–V2 pairs at 3.39 Å and in none at 3.94 Å. The spins form alternating (001) layers, 3.4 to 7.1 Å apart.", "This is the lowest state found from 15 collinear starts. The list's distances and energies, per magnetic atom, are from rougher runs with fewer k-points, on the structure relaxed from parallel spins. The order that ends lowest has all of V2–V2 at 3.41 Å and all at 7.17 Å opposed. With the two compared states relaxed and with the full k-points, this state lies 6.1 meV per magnetic atom below parallel spins. The order that is lowest in the list ends 0.1 meV per magnetic atom above this one. The list leaves out further states, from +2.2 up. The atoms that count as magnetic here are 2/3 of the V."]}}